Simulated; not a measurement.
{"formula": "BaCa12", "space_group": "I4/mmm", "property": "electric field gradients and quadrupole couplings", "method": {"name": "r²SCAN", "program": "dft", "known_error": "In our tests on 74 crystals, 83 quadrupole couplings of various elements lay typically 10% from the measured ones, and within 25% four times in five, though small ones can be far off."}, "notes": ["The gradients are for atoms at rest. Vzz is the tensor's principal value of largest size. A coupling is the size of eQVzz/h, for the isotope's tabulated quadrupole moment Q (Stone, IAEA, INDC(NDS)-0833, 2021). A site's number counts its element's sites in the structure's order."], "caution": "Some of these results are doubtful; see the notes after them.", "values": {"sites": {"Ba": {"Vzz_1e21_V_per_m2": 2.91, "asymmetry": 0.0, "Vzz_axis": "along c", "isotope": "137Ba", "quadrupole_coupling_size_MHz": 16.6, "highest_NQR_line_MHz": 8.29}, "Ca1": {"Vzz_1e21_V_per_m2": 0.39, "asymmetry": 0.03, "isotope": "43Ca", "quadrupole_coupling_size_MHz": 0.388, "highest_NQR_line_MHz": 0.083}, "Ca2": {"Vzz_1e21_V_per_m2": 1.2, "asymmetry": 0.14, "isotope": "43Ca", "quadrupole_coupling_size_MHz": 1.19, "highest_NQR_line_MHz": 0.254}, "Ca3": {"Vzz_1e21_V_per_m2": 0.94, "asymmetry": 0.68, "isotope": "43Ca", "quadrupole_coupling_size_MHz": 0.926, "highest_NQR_line_MHz": 0.189}}}, "structure": {"cell": {"a": 12.989, "c": 7.284}, "sites": [["Ba", "2a", 0, 0, 0], ["Ca", "8f", 0.25, 0.25, 0.25], ["Ca", "8i", 0.357, 0, 0], ["Ca", "8j", 0.2832, 0.5, 0]], "relaxed_in": "r²SCAN", "starting_structure": "a calculated one from the Alexandria database"}, "ground_state": {"method": "r²SCAN", "program": "dft", "energy_above_hull_meV_per_atom": 70, "magnetic_order": "none"}, "notes_on_the_results": {"notes": ["At Ca1, Ca2 and Ca3, a coarser mesh of k-points may change the gradient by up to a quarter, or by 0.04 × 10²¹ V/m² where it is small."]}, "run_times": {"this_property": ["r²SCAN single point with electric field gradients (13 atoms, 320 k-points): 7 s on 16 vCPUs (AMD EPYC).", "r²SCAN single point with electric field gradients (13 atoms, 160 k-points): 41 s on 4 vCPUs (Intel Xeon).", "Together these used 4.6 vCPU-minutes."]}}